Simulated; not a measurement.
{"formula": "Gd2Si2O7", "space_group": "P2_1/c", "property": "lattice thermal conductivity", "of": {"temperature_K": 300}, "method": {"name": "the phonons' Boltzmann equation with three-phonon, four-phonon and isotope scattering but none by spins, and wave-like tunnelling between branches, on forces from r²SCAN", "program": "The DFT code, phono3py 4.13 and FourPhonon 1.3, with our own scripts for the force constants", "known_error": "In our test of r²SCAN near 300 K on 44 crystals that are bonded in three dimensions, it lay typically 13% above single crystals' measured values and 50% above polycrystals', and one in ten was off by a factor of 2. None of those was a metal or a magnet, or held hydrogen."}, "notes": ["The crystal is taken as perfectly ordered, and any mixing of its elements on one kind of site, as in a solid solution, would usually lower the conductivity, and greatly if their masses differ widely.", "The conductivity is a mean over directions, for the perfect lattice as it is at 0 K, whether or not that survives to this temperature.", "The force constants were fitted to the forces in 70 randomly displaced supercells, with Born charges found by perturbation theory with PBEsol, on the crystal as relaxed in that.", "The forces are those of the antiferromagnetic state that was calculated, at 0 K. Heat that the spins carry is left out, and so is their scattering of phonons. That scattering would lower the lattice's part, above all where the spins are disordered. In our test at 300 K, MnF₂, MnO and MnTe, and NiO and Fe₂O₃ with a U, came out at 0.7 to 1.4 times their measured conductivities, but Cr₂O₃ at 3.4 times.", "The strongest bonds set the cubic forces' share, which says little of a loosely held atom.", "The carriers' medians are weighted by the heat that each mode carries, and that of the free path needn't be the product of the other two. These medians follow whichever modes still carry the heat, so more scattering can raise them.", "Branches are counted from the lowest at each wavevector.", "The phonons' mesh has 315 wavevectors, and a listed mode's share of the heat is that of all its equivalent wavevectors together. The modes nearest Γ also stand for the longer waves that the mesh misses, so their shares, and those of the lowest frequencies, depend on the mesh.", "Tunnelling between branches is in the conductivity, and is left out of the shares of the heat and of the medians.", "The heat capacity and the diffusivity too are the vibrations' alone.", "Wavevectors q are in the reciprocal axes of the conventional cell.", "The remaining notes are on the crystal's structure and ground state.", "A crystal with this formula and space group has been made, but this one began from another, predicted structure, and needn't have the same arrangement of atoms.", "The gap in r²SCAN is typically 20 to 30% too narrow, by our tests.", "r²SCAN can choose the wrong magnetic order, or give one to a crystal that really has none."], "caution": "Some of these results are doubtful; see the notes after them.", "values": {"conductivity_W_per_m_K": 4.4, "conductivity_by_axis_W_per_m_K": {"a": 4.3, "b": 4.3, "c": 4.7}, "principal_conductivities_W_per_m_K": [4.1, 4.3, 5.0], "isotopically_pure_conductivity_W_per_m_K": 4.5, "conductivity_in_100_nm_grains_W_per_m_K": 3.1, "conductivity_by_axis_within_one_100_nm_grain_W_per_m_K": {"a": 3.0, "b": 2.9, "c": 3.2}, "frequency_below_which_heat_is_carried_in_100_nm_grains_cm-1": {"50%": 70, "90%": 311}, "percent_of_heat_by_the_lowest_three_branches_in_100_nm_grains": 51, "lattice_thermal_diffusivity_mm2_per_s": 2.0, "isochoric_heat_capacity_MJ_per_m3_K": 2.17, "heat_carriers": {"median_free_path_nm": 37, "median_speed_km_per_s": 2.8, "median_lifetime_ps": 12, "percent_of_heat_capacity_that_carries_half_the_heat": 0.67}, "frequency_below_which_heat_is_carried_cm-1": {"50%": 52, "90%": 178}, "percent_of_heat_by_frequency_cm-1": {"0 to 50": 49, "50 to 100": 32, "100 to 150": 6, "150 to 200": 5, "200 to 250": 1, "250 to 300": 1, "300 to 350": 1, "350 to 400": 1, "over 400": 5}, "percent_of_heat_by_branch": {"1": 26, "2": 23, "3": 16, "4": 7, "5": 3, "6": 3, "7 to 66": 22}, "modes_that_carry_the_most_heat": [{"branch": 2, "at": "q = (1/9, 1/5, 0)", "equivalent_wavevectors": 4, "frequency_cm-1": 37, "speed_km_per_s": 4.5, "lifetime_ps": 29, "percent_of_heat": 4.0}, {"branch": 3, "at": "q = (0, 1/5, 0)", "equivalent_wavevectors": 2, "frequency_cm-1": 41, "speed_km_per_s": 6.3, "lifetime_ps": 28, "percent_of_heat": 3.3}, {"branch": 3, "at": "q = (1/9, 0, 0)", "equivalent_wavevectors": 2, "frequency_cm-1": 43, "speed_km_per_s": 5.2, "lifetime_ps": 26, "percent_of_heat": 3.0}, {"branch": 1, "at": "q = (1/9, 1/5, 0)", "equivalent_wavevectors": 4, "frequency_cm-1": 29, "speed_km_per_s": 2.9, "lifetime_ps": 54, "percent_of_heat": 3.0}, {"branch": 1, "at": "q = (0, 0, 1/7)", "equivalent_wavevectors": 2, "frequency_cm-1": 27, "speed_km_per_s": 3.4, "lifetime_ps": 55, "percent_of_heat": 3.0}, {"branch": 1, "at": "q = (1/9, 0, −1/7)", "equivalent_wavevectors": 2, "frequency_cm-1": 29, "speed_km_per_s": 3.6, "lifetime_ps": 49, "percent_of_heat": 2.5}, {"branch": 1, "at": "q = (1/9, 1/5, −1/7)", "equivalent_wavevectors": 4, "frequency_cm-1": 33, "speed_km_per_s": 3.2, "lifetime_ps": 34, "percent_of_heat": 2.4}, {"branch": 2, "at": "q = (0, 1/5, 1/7)", "equivalent_wavevectors": 4, "frequency_cm-1": 43, "speed_km_per_s": 3.9, "lifetime_ps": 20, "percent_of_heat": 2.2}], "heat_capacity_weighted_anharmonic_linewidth_percent_of_frequency": 2.2, "cubic_forces_at_classical_thermal_displacements_percent_of_harmonic": 14, "four_phonon_percent_of_heat_carrying_phonons_scattering": 10, "tunnelling_percent_of_conductivity": 7}, "structure": {"cell": {"a": 4.71, "b": 11.03, "c": 5.668, "beta": 95.92}, "sites": [["Gd", "4e", 0.3861, 0.1499, 0.5933], ["Si", "4e", 0.1397, 0.6111, 0.3587], ["O", "2a", 0, 0, 0], ["O", "4e", 0.1177, 0.1999, 0.2468], ["O", "4e", 0.2922, 0.5526, 0.1379], ["O", "4e", 0.3741, 0.6815, 0.5389]], "relaxed_in": "r²SCAN", "starting_structure": "a calculated one from the Open Quantum Materials Database"}, "ground_state": {"method": "r²SCAN", "program": "dft", "energy_above_hull_meV_per_atom": 9, "magnetic_order": "antiferromagnetic"}, "notes_on_the_results": {"notes": ["The direction of the lowest principal value lies 32° from a.", "The conductivity would be 13% higher without four-phonon scattering, and unchanged in the relaxation-time approximation.", "Our own correction for the longest sound waves, which phono3py's mesh samples poorly, gives 15% of the conductivity.", "The grains' walls are taken to scatter every phonon. The conductivity in grains includes 0.34 W/(m K) of tunnelling, which was calculated again with the walls' scattering added to the modes' widths. The values by axis within one grain include tunnelling.", "Tunnelling isn't calculated again for the mean values without four-phonon scattering and with one isotope of each element, but is held at 0.33 W/(m K).", "By the fitted force constants, the lowest optical mode at Γ is 51 cm⁻¹, with 79% of its kinetic energy on Gd and 15% on O; and the lowest mode of the waves that double the cell, at q = (0, 1/2, 0), is 36 cm⁻¹, with 71% of its kinetic energy on Gd and 19% on O. Under 40 cm⁻¹ the fit can be off by tens of cm⁻¹, and can hide a weak instability. A mode can be low because its atoms are heavy, so these shares needn't show which atom is held most loosely.", "A separate calculation of its harmonic spectrum, by frozen waves, found no imaginary mode at its own wavevectors.", "The remaining notes are on the crystal's structure and ground state.", "The crystal lies 9 meV per atom above another structure of this formula, a measured one (COD 8103805) in space group P-1."]}, "run_times": {"this_property": ["Drawing of randomly displaced supercells: 2 s on 4 vCPUs (AMD EPYC).", "r²SCAN single point, 74 runs (spin-polarised): from 16 s (66 atoms, 4 k-points) to 61 s (110 atoms, 6 k-points) on 16 vCPUs (AMD EPYC), summing to 38 min.", "PBEsol single point (22 atoms, 30 k-points, spin-polarised): 21 s on 4 vCPUs (AMD EPYC).", "PBEsol single point (22 atoms, 144 k-points, spin-polarised): 22 s on 16 vCPUs (AMD EPYC).", "PBEsol relaxation (22 atoms, 30 k-points, spin-polarised, 5 steps): 16 s on 16 vCPUs (AMD EPYC).", "PBEsol single point with band energies, 2 runs (22 atoms, 144 k-points, spin-polarised): 34 s (bands at 30 k-points) and 57 s (bands at 88 k-points) on 16 vCPUs (AMD EPYC).", "PBEsol DFPT permittivity and Born charges with their ground state (22 atoms, 40 k-points, further k-points of its own for the field's response, spin-polarised): 46 s on 16 vCPUs (AMD EPYC).", "phono3py and FourPhonon, phonon Boltzmann transport with three-phonon scattering and randomly sampled four-phonon processes, after a fit of force constants to given forces (22 atoms, 315 three-phonon q-points): 7.7 min on 16 vCPUs (AMD EPYC).", "Together these used 13 vCPU-hours."]}}